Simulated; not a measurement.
{"material": "amorphous Dy₀.₇Ga₀.₃O₁.₅ on 4H-SiC", "family": "amorphous insulators on GaN and silicon carbide", "design": {"channel": "4H-SiC", "host": "Dy", "guest": "Ga", "share": 0.3, "nitrogen": 0}, "what": "one cell of amorphous Dy₀.₇Ga₀.₃O₁.₅", "formula": "Dy28Ga12O60", "method": "Quenched from the melt with the learned potential PET-MAD, which also gave the vibrations, and relaxed with its cell in r²SCAN (our DFT code). The gap with vibrations is from one snapshot, so its difference from the gap at rest is noisy. A gap is at Γ. It passes over one filled level for every 20 anions, and up to as many empty ones that are spread over fewer than ten atoms. The optical permittivity is from r²SCAN in VASP.", "check_against_measurements": {"summary": "Barriers for holes were compared with 18 photoemission values from three groups, mostly of simple oxides on GaN. A change of insulator within one group's values was 0.63 eV off, against 1.03 eV for predicting no change, but among the metal oxides alone it was hardly better than predicting no change. Barriers for electrons failed the same check (1.6 eV off, no better than no change), and oxynitrides, the interface's own dipole and the other properties are unchecked.", "properties": {"barrier for holes": {"bar": "missed, with an error in a change of 0.63 eV, where 0.5 was allowed and predicting no change gives 1.03", "least_change_taken_as_resolved": "0.65 eV"}}, "failed": {"barrier for electrons": "an error in a change of 1.63 eV, against a bar of 0.50 and 1.60 for predicting no change"}}, "known_limit": "Against 12 measured cases on GaN and SiC, ten of this method's conduction edges were within about 0.8 eV, as often high as low. MgO's was about 3 eV too low, and that of an oxide of Al and Ti 1.5 eV too high. So a change in the barrier for electrons between insulators was no better than predicting none. Where our DFT code holds a lanthanide's 4f shell in the core, it uses pslibrary's PAW files with an added f projector. That projector was set by agreement with VASP, so a repeat in VASP isn't wholly independent.", "caveats": ["The learned potential treated Dy as Y. DFT has Dy with its 4f shell in the core, so the edges leave out any 4f levels.", "By our own rule, a cell is partly crystallised if its cations' strongest Bragg peak is over half a perfect crystal's. Glassy ones have 0.15 to 0.4 of it, and some lie between.", "The hybrid's gaps of these glasses can miss those of real films by about 2 eV either way. Silica's is 9.9 eV against a measured 8.9 (Afanas'ev and Stesmans, 2000), and MgO's barriers on GaN are 2.3 eV for holes and 0.1 for electrons, against a measured 1.2 and 2.8 (Supardan and colleagues, 2019)."], "quench_ps": 13.8, "partly_crystallised": false, "density_g_cm3": 7.097, "optical_permittivity_zz": 3.557, "gap_ev": {"r2scan": 3.672, "hse06": 4.72, "dielectric_dependent_pbe0": 5.748, "dielectric_dependent_pbe0_with_vibrations": 5.476}, "cations": {"Dy": {"anions_around": 6.107, "median_bond_angstrom": 2.281}, "Ga": {"anions_around": 4.0, "median_bond_angstrom": 1.85}}, "largest_force_left_ev_angstrom": 0.036, "structure_from_learned_potential": {"lattice_angstrom": [[11.468, 0.0, 0.0], [0.0, 11.468, 0.0], [0.0, 0.0, 11.468]], "sites_fractional": [["Ga", 0.3943, 0.4932, 0.7157], ["Ga", 0.8654, 0.2893, 0.4635], ["O", 0.1078, 0.0255, 0.9595], ["Dy", 0.0065, 0.9696, 0.4947], ["Dy", 0.1431, 0.4505, 0.5172], ["O", 0.4094, 0.3527, 0.7944], ["Ga", 0.5135, 0.1259, 0.4946], ["Dy", 0.4004, 0.4475, 0.9928], ["O", 0.2948, 0.3418, 0.5305], ["O", 0.538, 0.8427, 0.7876], ["Dy", 0.5903, 0.7325, 0.1236], ["O", 0.5193, 0.238, 0.6087], ["Ga", 0.0625, 0.707, 0.3652], ["Dy", 0.0925, 0.2522, 0.3081], ["O", 0.3536, 0.1395, 0.0291], ["O", 0.9195, 0.6429, 0.354], ["O", 0.4787, 0.7025, 0.276], ["Ga", 0.7018, 0.88, 0.5296], ["O", 0.0124, 0.306, 0.5271], ["O", 0.0693, 0.1707, 0.1395], ["Dy", 0.375, 0.3649, 0.3489], ["Dy", 0.4041, 0.9816, 0.9417], ["Ga", 0.8129, 0.4409, 0.8124], ["O", 0.7688, 0.6544, 0.1674], ["O", 0.1652, 0.6699, 0.2547], ["O", 0.1389, 0.7019, 0.8158], ["O", 0.2356, 0.5214, 0.6818], ["O", 0.8844, 0.988, 0.0908], ["Dy", 0.2178, 0.7175, 0.634], ["O", 0.5936, 0.0103, 0.9895], ["Dy", 0.5853, 0.2135, 0.8042], ["O", 0.6813, 0.7462, 0.445], ["Dy", 0.6351, 0.3876, 0.5557], ["O", 0.9672, 0.4268, 0.7641], ["Dy", 0.5922, 0.6558, 0.8158], ["Dy", 0.1798, 0.2063, 0.9794], ["Dy", 0.8414, 0.6397, 0.988], ["Ga", 0.6606, 0.4225, 0.0426], ["O", 0.0211, 0.5876, 0.0037], ["Dy", 0.987, 0.2393, 0.7257], ["O", 0.4353, 0.086, 0.7768], ["O", 0.1108, 0.8787, 0.6247], ["Ga", 0.9466, 0.049, 0.9555], ["Dy", 0.5141, 0.6558, 0.4562], ["Dy", 0.5036, 0.2014, 0.1417], ["Dy", 0.4259, 0.925, 0.6553], ["O", 0.3877, 0.76, 0.563], ["O", 0.7039, 0.7867, 0.9522], ["O", 0.1626, 0.2176, 0.7787], ["O", 0.9326, 0.2041, 0.9213], ["O", 0.891, 0.2104, 0.3203], ["O", 0.303, 0.5955, 0.077], ["O", 0.7309, 0.211, 0.5016], ["O", 0.8146, 0.9522, 0.4325], ["O", 0.116, 0.0859, 0.4053], ["O", 0.6795, 0.894, 0.2094], ["O", 0.7081, 0.1461, 0.1529], ["Dy", 0.8173, 0.796, 0.3074], ["Dy", 0.3248, 0.2225, 0.6721], ["O", 0.5185, 0.4689, 0.4255], ["O", 0.5354, 0.5469, 0.6526], ["Dy", 0.7275, 0.105, 0.3438], ["O", 0.5372, 0.1677, 0.3423], ["O", 0.4323, 0.3702, 0.1638], ["O", 0.5845, 0.5604, 0.0035], ["O", 0.7174, 0.3771, 0.1825], ["Ga", 0.8328, 0.9891, 0.721], ["Ga", 0.6576, 0.9156, 0.8646], ["O", 0.9335, 0.0782, 0.6393], ["O", 0.8113, 0.4297, 0.9772], ["O", 0.5758, 0.9804, 0.5317], ["O", 0.7719, 0.5949, 0.8127], ["O", 0.9752, 0.404, 0.204], ["O", 0.189, 0.425, 0.3281], ["O", 0.4353, 0.8131, 0.0415], ["O", 0.5695, 0.304, 0.9785], ["O", 0.2658, 0.9415, 0.2762], ["O", 0.1211, 0.6417, 0.4979], ["Dy", 0.1041, 0.8916, 0.816], ["Dy", 0.2945, 0.7247, 0.9388], ["O", 0.7185, 0.3405, 0.7356], ["O", 0.403, 0.5942, 0.8459], ["O", 0.7965, 0.4342, 0.4588], ["O", 0.7094, 0.0565, 0.7983], ["Dy", 0.3156, 0.7697, 0.2053], ["O", 0.2, 0.4002, 0.9842], ["Dy", 0.1087, 0.5129, 0.8516], ["Dy", 0.8729, 0.2658, 0.1132], ["Ga", 0.7191, 0.9965, 0.0949], ["Dy", 0.1019, 0.9655, 0.1651], ["O", 0.012, 0.8602, 0.3244], ["O", 0.2985, 0.8808, 0.8051], ["O", 0.917, 0.9333, 0.8475], ["O", 0.7667, 0.8551, 0.6701], ["Dy", 0.8248, 0.4983, 0.2834], ["O", 0.3557, 0.0708, 0.5212], ["O", 0.2926, 0.2002, 0.2943], ["Ga", 0.2755, 0.0652, 0.3769], ["Dy", 0.1346, 0.5168, 0.1489], ["O", 0.1962, 0.8407, 0.0595]]}, "structure_after_r2scan": {"lattice_angstrom": [[11.386, 0.013, 0.091], [0.013, 11.551, 0.281], [0.091, 0.281, 11.299]], "sites_fractional": [["Ga", 0.388, 0.4894, 0.7141], ["Ga", 0.8686, 0.2812, 0.4743], ["O", 0.1036, 0.0268, 0.9668], ["Dy", 0.9916, 0.9667, 0.4928], ["Dy", 0.1438, 0.4552, 0.5188], ["O", 0.3991, 0.35, 0.8017], ["Ga", 0.5217, 0.1334, 0.5068], ["Dy", 0.397, 0.4429, 0.9906], ["O", 0.3037, 0.3559, 0.5417], ["O", 0.5597, 0.8306, 0.7609], ["Dy", 0.5871, 0.7127, 0.1224], ["O", 0.5219, 0.2382, 0.6228], ["Ga", 0.0592, 0.7107, 0.36], ["Dy", 0.0958, 0.2552, 0.3142], ["O", 0.3391, 0.1409, 0.0379], ["O", 0.9182, 0.6451, 0.3442], ["O", 0.4746, 0.6913, 0.2804], ["Ga", 0.7098, 0.8858, 0.5141], ["O", 0.0214, 0.3054, 0.5238], ["O", 0.0661, 0.1728, 0.1456], ["Dy", 0.3854, 0.3694, 0.3557], ["Dy", 0.3817, 0.9796, 0.9556], ["Ga", 0.8128, 0.4342, 0.8138], ["O", 0.7675, 0.6454, 0.165], ["O", 0.1607, 0.6798, 0.2433], ["O", 0.1385, 0.7089, 0.8165], ["O", 0.2309, 0.5284, 0.6822], ["O", 0.8691, 0.9805, 0.0948], ["Dy", 0.2148, 0.7243, 0.6295], ["O", 0.5828, 0.0104, 0.982], ["Dy", 0.5846, 0.1993, 0.8175], ["O", 0.6846, 0.7512, 0.44], ["Dy", 0.6391, 0.3875, 0.5642], ["O", 0.9703, 0.4265, 0.7649], ["Dy", 0.5898, 0.6467, 0.8138], ["Dy", 0.1707, 0.2112, 0.9795], ["Dy", 0.8352, 0.6296, 0.9838], ["Ga", 0.655, 0.4091, 0.0515], ["O", 0.019, 0.5914, 0.0034], ["Dy", 0.9831, 0.2408, 0.7297], ["O", 0.4311, 0.0803, 0.7852], ["O", 0.1116, 0.8876, 0.6234], ["Ga", 0.9413, 0.0457, 0.9621], ["Dy", 0.5199, 0.6566, 0.4623], ["Dy", 0.4836, 0.1977, 0.1532], ["Dy", 0.4292, 0.9238, 0.6557], ["O", 0.3897, 0.7639, 0.5624], ["O", 0.701, 0.7746, 0.9461], ["O", 0.1583, 0.2147, 0.7804], ["O", 0.9291, 0.2027, 0.927], ["O", 0.8928, 0.2132, 0.3262], ["O", 0.3054, 0.592, 0.0794], ["O", 0.7239, 0.214, 0.5067], ["O", 0.8074, 0.961, 0.3965], ["O", 0.1167, 0.0753, 0.3935], ["O", 0.6611, 0.8737, 0.1938], ["O", 0.6939, 0.1428, 0.1508], ["Dy", 0.8167, 0.8011, 0.2872], ["Dy", 0.3257, 0.2206, 0.68], ["O", 0.5307, 0.4715, 0.4255], ["O", 0.534, 0.5417, 0.6534], ["Dy", 0.723, 0.1232, 0.3424], ["O", 0.5318, 0.1863, 0.3517], ["O", 0.4356, 0.372, 0.1673], ["O", 0.5842, 0.5488, 0.0021], ["O", 0.7208, 0.3693, 0.193], ["Ga", 0.8342, 0.9969, 0.7116], ["Ga", 0.6451, 0.9074, 0.8691], ["O", 0.9282, 0.0982, 0.6234], ["O", 0.8096, 0.4227, 0.9815], ["O", 0.5837, 0.9851, 0.5295], ["O", 0.7692, 0.5859, 0.8053], ["O", 0.9782, 0.4036, 0.2066], ["O", 0.1938, 0.4277, 0.3317], ["O", 0.4441, 0.804, 0.03], ["O", 0.5631, 0.2974, 0.9847], ["O", 0.2845, 0.9458, 0.2796], ["O", 0.1228, 0.6463, 0.494], ["Dy", 0.1068, 0.8967, 0.8153], ["Dy", 0.2969, 0.7219, 0.9379], ["O", 0.7251, 0.3272, 0.7441], ["O", 0.3977, 0.5906, 0.8433], ["O", 0.8065, 0.4298, 0.4701], ["O", 0.7012, 0.0419, 0.7863], ["Dy", 0.3202, 0.7727, 0.2075], ["O", 0.1946, 0.4034, 0.9878], ["Dy", 0.1072, 0.5175, 0.8515], ["Dy", 0.877, 0.2686, 0.1164], ["Ga", 0.703, 0.9957, 0.0971], ["Dy", 0.1154, 0.977, 0.177], ["O", 0.0136, 0.8645, 0.3204], ["O", 0.3026, 0.8814, 0.8052], ["O", 0.9202, 0.9462, 0.8415], ["O", 0.8272, 0.8728, 0.6205], ["Dy", 0.8266, 0.4947, 0.2881], ["O", 0.3592, 0.0771, 0.5283], ["O", 0.2976, 0.2049, 0.2975], ["Ga", 0.2811, 0.0658, 0.3824], ["Dy", 0.1349, 0.5208, 0.1518], ["O", 0.2229, 0.8619, 0.0568]]}, "run_times": ["r²SCAN and HSE06 on the channel's crystal in our DFT code (8 atoms): 8 s on 16 vCPUs (Intel Xeon).", "melt, quench and vibrations of the glass with PET-MAD, 6 runs (100 atoms): 1,215 to 1,821 s each on 4 vCPUs (AMD EPYC, Intel Xeon).", "r²SCAN relaxation of the glass in our DFT code, 6 runs (100 atoms): 254 to 564 s each on 16 vCPUs (AMD EPYC, Intel Xeon).", "levels of the glass in our DFT code, once with HSE06 and twice with dielectric-dependent PBE0, 6 runs (100 atoms): 234 to 419 s each on 16 vCPUs (AMD EPYC).", "melt and quench of the insulator on the channel with PET-MAD, 10 runs (280 atoms): 932 to 1,899 s each on 16 vCPUs (AMD EPYC).", "r²SCAN relaxation of the stack in our DFT code, 10 runs (376 atoms): 204 to 371 s each on 16 vCPUs (AMD EPYC)."]}